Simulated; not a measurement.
{"formula": "Ba2AlTeO6", "space_group": "R-3m", "property": "refractive index and optical absorption", "method": {"name": "r²SCAN by independent particles, moved to HSE06's gap, without excitons, local fields, phonons or spin–orbit coupling", "program": "dft", "known_error": "In our tests on 54 crystals with direct gaps over 1.2 eV, it missed the refractive index measured below the gap by 3% on average, while Abbe numbers were about a quarter too high, and absorption near the edge was often only half the measured."}, "notes": ["If p, d or f levels of Te form a band edge, spin–orbit coupling mixes them, which can brighten a weak or forbidden transition, though not one that parity forbids.", "The onsets share the error of HSE06's gap. In our tests on 150 semiconductors to which it gave 1 to 4 eV, HSE06 missed the measured gap by 0.3 eV on average, and was up to about 1 eV too narrow in ionic ones.", "Coordinates of k are in the reciprocal axes of the conventional cell.", "The remaining notes are on the crystal's structure and ground state.", "The gap in r²SCAN is typically 20 to 30% too narrow, by our tests."], "structure": {"cell": {"a": 5.839, "c": 28.908}, "sites": [["Ba", "6c", 0, 0, 0.1246], ["Ba", "6c", 0, 0, 0.2854], ["Al", "6c", 0, 0, 0.4056], ["Te", "3a", 0, 0, 0], ["Te", "3b", 0, 0, 0.5], ["O", "18h", 0.1479, 0.8521, 0.4583], ["O", "18h", 0.16, 0.84, 0.6227]], "relaxed_in": "r²SCAN", "starting_structure": "a calculated one from the Alexandria database"}, "values": {"refractive_index_at_long_wavelengths": 1.98, "electronic_permittivity": 3.94, "refractive_index_at_589_nm": 2.03, "refractive_index_at_589_nm_by_polarisation": {"across c": 2.02, "along c": 2.04}, "birefringence_at_long_wavelengths": 0.022, "birefringence_at_589_nm": 0.023, "abbe_number": 31, "onset_of_direct_absorption_at_1_per_μm_eV": 4.06, "onset_above_band_gap_eV": 0.48, "onset_of_direct_absorption_at_10_per_μm_eV": 4.79, "direct_absorption_at_589_nm_per_μm": 0, "efficiency_of_an_ideal_solar_cell_0.5_μm_thick_by_direct_absorption_percent": 0.0}, "ground_state": {"method": "r²SCAN", "program": "dft", "energy_above_hull_meV_per_atom": 102, "magnetic_order": "none"}, "notes_on_the_results": {"notes": ["Every transition is moved up by 0.87 eV, which makes the least direct gap 4.06 eV, as in HSE06. The band gap in HSE06 is 3.58 eV, and without phonons nothing is absorbed between the two.", "The transition across r²SCAN's least direct gap, at the zone-boundary point k = (0.5, 0, 0.5), is weak: its Kane energy 2|p|²/m is 0.31 eV, as a mean over polarisations (0.38 across c and 0.18 along c). The first transition at that point whose mean Kane energy is 1 eV or more lies 0.74 eV higher.", "Up to 11 eV, the mean ε₂, smoothed by 0.1 eV, has peaks of 0.41 at 4.2 eV, 2.7 at 5.0 eV, 2.9 at 6.4 eV and 5.1 at 9.9 eV."]}, "run_times": {"this_property": ["HSE06 single point with band energies (20 atoms, 32 k-points, bands at 1 k-point): 20 s on 16 vCPUs (AMD EPYC).", "r²SCAN single point with independent-particle optics (20 atoms, 64 k-points, 156 bands, k·p interpolation between the k-points): 44 s on 4 vCPUs (AMD EPYC).", "r²SCAN single point with independent-particle optics (20 atoms, 64 k-points, 1 k-point for the optics, 52 empty bands): 18 s on 4 vCPUs (AMD EPYC).", "Together these used 9.5 vCPU-minutes."]}}